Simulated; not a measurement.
{"formula": "AgBi2CuO2S2", "space_group": "P-4m2", "property": "lattice thermal conductivity", "of": {"temperature_K": 300}, "method": {"name": "harmonic phonons by finite displacements in r²SCAN", "program": "Our DFT code for the forces and phonopy 4.13 for the interpolation, with our own scripts for the force constants and sums", "known_error": "In our tests of r²SCAN, 11 of 136 crystals with a measured structure had an imaginary mode, and in 7 crystals whose lowest mode was at 20i to 73i cm⁻¹, VASP's lay within 9 cm⁻¹ of it."}, "notes": ["The vibrations are calculated without spin–orbit coupling, which can shift them with such heavy atoms.", "The remaining notes are on the crystal's structure and ground state.", "r²SCAN binds monovalent Cu in oxides too weakly against divalent Cu and the metal, by about 0.1 eV for each Cu atom in our test against measurement. So it makes Cu₂O unstable against CuO and Cu, though the real one is stable.", "The ground state's two gaps alone don't show whether spin–orbit coupling has inverted the bands.", "r²SCAN puts Cu's and Ag's filled d levels too high, so such a compound's gap is typically 0.6 to 1.1 eV too narrow, and can close.", "With spin–orbit coupling a gap in r²SCAN is usually too narrow, unless the bands are inverted, so it needn't be nearer the real one than the gap without."], "caution": "Some of these results are doubtful; see the notes after them.", "structure": {"cell": {"a": 3.895, "c": 8.968}, "sites": [["Ag", "1a", 0, 0, 0], ["Bi", "2g", 0, 0.5, 0.3595], ["Cu", "1b", 0.5, 0.5, 0], ["O", "1c", 0.5, 0.5, 0.5], ["O", "1d", 0, 0, 0.5], ["S", "2g", 0, 0.5, 0.8153]], "relaxed_in": "r²SCAN", "starting_structure": "a calculated one from the Open Quantum Materials Database"}, "values": {"conductivity_W_per_m_K": null}, "ground_state": {"method": "r²SCAN", "program": "our DFT code", "energy_above_hull_meV_per_atom": 38, "magnetic_order": "none"}, "notes_on_the_results": {"notes": ["No conductivity was calculated, since the Boltzmann equation needs every phonon to be real.", "There are imaginary modes at 6 of the 6 wavevectors that were calculated. The lowest calculated mode is 96i cm⁻¹ at Γ. It has 72% of its kinetic energy on S and 13% on Cu, and moves the atoms mostly perpendicular to c. S moves furthest. So the crystal would distort at 0 K, unless zero-point motion prevents it. Heat can make such a structure stable, which harmonic phonons can't show."]}, "run_times": {"this_property": ["Our DFT code, r²SCAN single point (8 atoms, 512 k-points): 23 s on 4 vCPUs (AMD EPYC).", "Our DFT code, r²SCAN single point, 41 runs: from 8 s (8 atoms, 512 k-points) to 42 s (16 atoms, 256 k-points) on 16 vCPUs (AMD EPYC), summing to 18 min.", "Our DFT code, r²SCAN DFPT permittivity and Born charges with their ground state (8 atoms, 192 k-points, further k-points of its own for the field's response): 21 s on 16 vCPUs (AMD EPYC).", "phonopy, phonon spectrum and thermal properties from given force constants (8 atoms): 2 s on 4 vCPUs (AMD EPYC).", "phonopy, phonon density of states from given force constants (8 atoms): 2 s on 4 vCPUs (AMD EPYC).", "Together these used 4.8 vCPU-hours."]}}